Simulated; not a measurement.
{"defect": "a vacancy of Ga", "passivant": "2 H", "place": "3.5 Å into the GaN from interface 1, the Ga face, (0001), of GaN under Al₂SiO₅", "stack": "Al₂SiO₅ on GaN(0001)", "series": ["H at one Ga vacancy (at Ga113, a vacancy of Ga) in a stack of Al₂SiO₅ on GaN(0001), by the number of passivating atoms"], "model": "The clean cell has 275 atoms and is 11.5 × 11.5 Å in the plane. It repeats 13 Å of GaN and 11 Å of amorphous Al₂SiO₅, with no vacuum. The cell is a periodic stack of 13 Å of GaN(0001), at its own r²SCAN lattice in the plane, and 11 Å of amorphous Al₂SiO₅, of about 2.8 g/cm³. The channel's two faces have 14 Ga–O, 7 N–Al, 5 N–Si, 3 N–H and 1 Ga–H bonds. The film has just enough oxygen to close every shell. The learned potentials NEP89 and PET-MAD melted the film and cooled it over about 110 ps, with restraints that kept the faces' chosen bonds, the layers and a small dipole, and kept it from crystallising. It was chosen from several such quenches for a clean gap and a weak field in the channel, in r²SCAN. r²SCAN made and undid 12 defects in it, to let it settle, and relaxed its atoms and its period. A real interface has many local structures, and this is only one model.", "method": "Plane-wave PAW DFT in our DFT code, with waves that fade out about a cutoff of 510 eV and end at 561, the one k-point (¼, ¼, ¼) and 0.01 eV of Gaussian smearing. The meta-GGA r²SCAN and the screened hybrid HSE06 each relaxed all the atoms, at a fixed lattice. The learned potential PET-MAD, which knows no charge, relaxed 84 starts of the bare defect and 56 with the passivant, and proposed their forms. Rough neutral single points, and then the relaxed states' orbitals, suggested which charges could be stable with the Fermi level between about -0.3 and 3.5 eV on HSE06's scale below. No charge past ±4 was tried, nor past ±2 in a cell that differs from the clean one only by an O atom or an added H. This case is an exception, as its search went on to +6. r²SCAN relaxed the likeliest forms, and any that were built by rule, with the charge +4, +3, +2, +1, 0, −1, −2 or −3 when bare and +6, +5, +4, +3, +2, +1, 0 or −1 with the passivant. In each charge that the bare defect or the passivated one held, it also relaxed any new form among the lowest two that another learned potential found from those forms and 32 or more distortions. For the bare and the passivated defect that search had two rounds, whose starts and forms are counted together, repeats included. The second had more and other distortions, and handed up to twice as many forms to r²SCAN. In the end, in the model of the images, one Gaussian and its dipole were replaced, unless that gave a lower energy, by three Gaussian charges of either sign, at the defect's centre and 4 Å above and below it, which add up to its own and are fitted to the far atoms' potential. The forms were then ranked again. HSE06 relaxed the lowest of them, and further starts. Each charge's lowest state was then solved again with a free spin and a search for lower electronic states. A charge counts only if it stays at the defect, and its periodic images are removed by this study's own solution of Komsa and Pasquarello's model for layered dielectrics. The single points are only of the charges that HSE06 holds. So small a cell can't show a shallow level. A layer's band edges are calculated apart, in the same functional on a k-mesh, and lined up by the potential at its inner atoms. They are the bulk material's, and lack a thin layer's confinement, though a monolayer's are those of the lone sheet. A crystal's have r²SCAN's shift from spin–orbit coupling, which nothing else has, and a glass's lie in the tails of its bands. No energy has vibrations or temperature.", "known_errors": "Against 10 measured activation energies of H₂'s reaction with dangling bonds and of the H's loss, with zero-point terms, HSE06 was 0.35 eV off on average (16% of their size). That missed our marks, but beat predicting no change between like cases. The others' mean misses were: HISS 0.36 eV (17%), r²SCAN 0.39 eV (18%). At the Si and Ge of a channel, its barriers counted from H₂ in the gas were on average 0.33 eV too low (21%), and its energies to free an H atom 0.48 eV too high (18%). Some of the measured barriers count from H₂ dissolved in the oxide, which could move that first error by 0.1 eV (6%) either way. Those are all in Si, SiGe, SiC or SiO₂, and no other material's, passivant's or step's energy was checked. r²SCAN's anharmonic X–H stretches were on average 2.6% from 12 measured ones, some of them on free surfaces. That failed our check, as it did no better between like cases than predicting no change. Against 10 measured levels of dangling bonds at Si and SiC under SiO₂, HSE06 was 0.58 eV off on average (28% of the gap). That failed our check, as it did no better between like cases than predicting no change. On Si its +1/0 levels were on average 0.31 eV too low (28%), and its 0/−1 levels 0.13 eV too high (12%). On SiC those of a C adatom over a second-layer C, which may not be the measured centre, were 2.01 eV too high (62%). On the hollow site, which was tried afterwards, its +1/0 level was 0.43 eV too low (13%), and its 0/−1 level 0.92 eV too high (28%). Against 46 measured levels of main-group defects in bulk crystals, placed in the middle of such stacks' channels, HSE06 gave a value for 43, and was 0.13 eV off on average (7% of the gap). That missed our marks, but beat predicting no change between like cases. Against 24 measured levels of transition metals placed likewise, HSE06 was 0.18 eV off on average (13% of the gap). That passed our check. Against 9 measured levels in insulators, which are less surely assigned, HSE06 gave a value for 7, and was 0.54 eV off on average (8% of the insulator's calculated gap), mostly too low. That missed our marks, but beat predicting no change between like cases. Against 36 measured valence offsets at insulators, HSE06 was 0.73 eV off on average (36% of their size), mostly too low. That missed our marks, but beat predicting no change between like cases. HSE06's isotropic hyperfine couplings were a median of 22% from 9 measured ones. That missed our marks, but beat predicting no change between like cases. A 4×4 k-mesh moved r²SCAN's formation energies of seven defects by up to 0.03 eV (about 1%) in a stack on Si that is 12 Å wide, and a Si vacancy's by 0.18 eV (about 5%) in one of 11 Å. The search for forms had one round unless the method says two, and it can miss a lower one, above all in a glass. After one round, a harder search put some charge over 0.1 eV lower in r²SCAN in 18 of 70 random defects, by 0.55 eV on average (19% of those formation energies) and up to 1.3. After two, a third round did so in 8 of 50 others, by 0.47 eV on average (23% of those formation energies) and up to 1.0. A state with fewer than two unpaired electrons had our DFT code's light search for lower electronic states, and its standard one lowered none of 180 such states. In 139 defects, VASP's r²SCAN levels on the same structures differed by 0.02 eV on average (0.8% of the first layer's HSE06 gap). In 73 cases drawn at random, a wider search from another seed found a passivated form over 0.1 eV lower in r²SCAN for 21, by up to 3.44 eV (74% of its binding energy). In 69 cases, VASP's r²SCAN binding energy on the same structures differed by 0.03 eV on average (0.5%).", "notes": ["The lone interstitial: In HSE06's charge +1 it brings the new bonds Ga55–H276 and N70–H276. In HSE06's charge −1 it brings the new bonds Ga46–H276, Ga55–H276 and Ga60–H276.", "Bare: In HSE06's charge +4, +3 and +2 a neighbouring N has moved into the vacant site and left its own, which makes another defect. So a level between such a charge and another joins two different defects.", "Bare: In HSE06 these atoms have left their sites in the clean stack, by up to 2.5 Å: in charge +4, +3 and +2, O247; in charge +1, N128 and O247. The energies and levels of such a charge include that rearrangement.", "Bare: In charge +1 the atoms ended in different forms in HSE06 and r²SCAN, so part of their difference is one of structure.", "With the passivant: In HSE06 these atoms have left their sites in the clean stack, by up to 3.4 Å: in charge +5, +4, +3 and +2, N128 and O247. The energies and levels of such a charge include that rearrangement.", "With the passivant: In HSE06 the far atoms' potential fits the model of charge +5 poorly, so its correction is less sure.", "With the passivant: HSE06's charge +1 has opposed spins, and is a broken-symmetry state.", "With the passivant: At a level outside the gap of GaN, one of the two charges would in time give its carrier to those bands. It stays at the defect here, since this thin cell's gap is wider or its own atoms hold it."], "conventions": "Edges, levels and orbitals count from each functional's own valence edge of GaN, where that layer comes nearest to the bare defect, though a lone interstitial inside that layer counts from the edge at its own place. A built-in field makes that edge vary with depth, which moves any energy that changes the charge. A binding energy is what it takes to remove the passivant, and a reaction energy is negative where passivation gives energy off. An energy at an edge or at mid-gap has the Fermi level there in GaN, and each defect in its lowest held charge. Atoms keep their numbers in the clean stack, added ones follow those, and z runs across the layers. Each near atom is at its periodic image nearest the defect, so a bond may cross the cell's edge. An IAO charge is an atom's charge in our DFT code's intrinsic atomic orbitals.", "band_edges_eV": {"HSE06": {"GaN": {"valence": 0.0, "conduction": 3.21}, "amorphous Al₂SiO₅": {"valence": -0.78, "conduction": 4.93}}, "HISS": {"GaN": {"valence": 0.0, "conduction": 4.06}, "amorphous Al₂SiO₅": {"valence": -1.03, "conduction": 5.73}}, "TASK": {"GaN": {"valence": 0.0, "conduction": 3.11}, "amorphous Al₂SiO₅": {"valence": -0.62, "conduction": 5.9}}, "r²SCAN": {"GaN": {"valence": 0.0, "conduction": 2.36}, "amorphous Al₂SiO₅": {"valence": -0.52, "conduction": 4.1}}, "G₀W₀ from HSE06, in the bulk crystal, on HSE06's scale, with no like correction to the defect's levels": {"known_error": "G₀W₀'s edges aren't shown to be better than the hybrids'. It has no vertex terms or vibrations, its gap of Si is 1.41 eV, or 26% over the 1.12 measured at room temperature, and a start from r²SCAN made seven crystals' gaps 6 to 15% narrower.", "GaN": {"valence": -0.8, "conduction": 3.11}}}, "binding_energy_eV": {"against 2 free H atoms": {"with both in charge +4": {"HSE06": 7.42, "HISS": 7.99, "r²SCAN": 7.56}, "with both in charge +3": {"HSE06": 7.38, "HISS": 8.05, "r²SCAN": 7.53}, "with both in charge +2": {"HSE06": 7.28, "HISS": 7.73, "r²SCAN": 7.3}, "with both in charge +1": {"HSE06": 8.05, "HISS": 8.39, "r²SCAN": 8.35}, "with both in charge 0": {"HSE06": 9.67, "HISS": 9.72, "r²SCAN": 9.46}, "with both in charge −1": {"HSE06": 9.92, "HISS": 10.0, "r²SCAN": 9.68}, "at the valence edge": {"HSE06": 7.42, "HISS": 8.16, "r²SCAN": 7.56}, "at mid-gap": {"HSE06": 8.88, "HISS": 9.42, "r²SCAN": 9.5}, "at the conduction edge": {"HSE06": 7.8, "HISS": 7.11, "r²SCAN": 8.33}}, "against 2 separate atoms of interstitial H, as found at one place 5.1 Å into the GaN": {"at the valence edge, where HSE06 gives that the charge +1": {"HSE06": 1.62, "r²SCAN": 2.77}, "at mid-gap, where HSE06 gives that the charge +1": {"HSE06": 6.29, "r²SCAN": 7.07}, "at the conduction edge, where HSE06 gives that the charge −1": {"HSE06": 6.66, "r²SCAN": 7.49}}}, "reaction_energy_at_mid-gap_eV": {"exchanging atoms with H₂ molecules": {"HSE06": -4.35, "HISS": -4.89, "r²SCAN": -4.83}}, "effect on the gap of GaN": {"bare, it has a deep level in the gap, though the search didn't reach charge +5, which may be lower; with the passivant, it has a deep level in the gap": ["HSE06", "HISS", "TASK", "r²SCAN"]}, "lowest_held_charges_as_the_Fermi_level_rises_through_that_gap": {"bare": {"HSE06": ["+4", "+3", "+2", "−2", "−3"], "HISS": ["+4", "+3", "+2", "−1", "−2", "−3"], "TASK": ["+4", "+3", "+2", "−1", "−2", "−3"], "r²SCAN": ["+3", "+2", "−1", "−2", "−3"]}, "passivated": {"HSE06": ["+4", "+3", "0", "−1"], "HISS": ["+5", "+4", "+3", "0", "−1"], "TASK": ["+4", "+3", "0", "−1"], "r²SCAN": ["+4", "+3", "0", "−1"]}}, "charge_transition_levels_eV": {"bare": {"+4/+3": {"HSE06": 0.56, "HISS": 0.97, "TASK": 0.08, "r²SCAN": -0.01}, "+3/+2": {"HSE06": 1.42, "HISS": 1.63, "TASK": 0.7, "r²SCAN": 0.76}, "+2/+1, which are never the lowest together in HSE06": {"HSE06": 2.11, "HISS": 2.23, "TASK": 1.56, "r²SCAN": 1.51}, "+2/−1": {"HSE06": 1.95, "HISS": 2.22, "TASK": 1.29, "r²SCAN": 1.24}, "+2/−2": {"HSE06": 1.93, "HISS": 2.25, "TASK": 1.31, "r²SCAN": 1.29}, "+1/0, which are never the lowest together in HSE06": {"HSE06": 2.19, "HISS": 2.4, "TASK": 1.34, "r²SCAN": 1.17}, "0/−1, which are never the lowest together in HSE06": {"HSE06": 1.54, "HISS": 2.03, "TASK": 0.98, "r²SCAN": 1.05}, "−1/−2, which are never the lowest together in HSE06": {"HSE06": 1.88, "HISS": 2.33, "TASK": 1.37, "r²SCAN": 1.42}, "−2/−3": {"HSE06": 2.43, "HISS": 2.9, "TASK": 1.93, "r²SCAN": 1.95}}, "passivated": {"+4/+3": {"HSE06": 0.6, "HISS": 0.91, "TASK": 0.13, "r²SCAN": 0.03}, "+3/+2, which are never the lowest together in HSE06": {"HSE06": 1.52, "HISS": 1.95, "TASK": 1.25, "r²SCAN": 0.99}, "+3/0": {"HSE06": 1.15, "HISS": 1.53, "TASK": 0.54, "r²SCAN": 0.5}, "+2/+1, which are never the lowest together in HSE06": {"HSE06": 1.35, "HISS": 1.57, "TASK": 0.35, "r²SCAN": 0.47}, "+1/0, which are never the lowest together in HSE06": {"HSE06": 0.57, "HISS": 1.07, "TASK": 0.03, "r²SCAN": 0.06}, "0/−1": {"HSE06": 1.3, "HISS": 1.76, "TASK": 0.78, "r²SCAN": 0.83}}}, "agreement_of_the_functionals": {"spread_of_the_binding_energy_at_mid-gap": "0.62 eV, or 7% of HSE06's binding energy", "all_give_the_reaction_with_the_elements_one_sign": true}, "bare_at_mid-gap_in_HSE06": [{"charge": "+2", "net_spin_moment_mu_B": 1, "atoms": [{"atom": "N97", "bonds_angstrom": {"N128": 1.448, "Ga114": 1.985, "Ga82": 1.996, "Ga109": 2.113}, "bond_angles_degrees": [99.6, 101.7, 101.9, 110.5, 118.2, 122.7], "iao_charge": -0.52, "iao_charge_in_the_clean_stack": -0.86}, {"atom": "N96", "bonds_angstrom": {"Ga112": 1.839, "Ga108": 1.848, "Ga81": 1.868}, "bond_angles_degrees": [112.0, 112.0, 114.4], "iao_charge": -0.91, "iao_charge_in_the_clean_stack": -0.85}, {"atom": "N101", "bonds_angstrom": {"N128": 1.445, "Ga117": 1.992, "Ga86": 1.992, "Ga116": 2.097}, "bond_angles_degrees": [100.4, 101.3, 101.3, 110.7, 117.7, 123.5], "iao_charge": -0.52, "iao_charge_in_the_clean_stack": -0.86}, {"atom": "N128", "bonds_angstrom": {"N101": 1.445, "N97": 1.448}, "bond_angles_degrees": [119.0], "iao_charge": -0.06, "iao_charge_in_the_clean_stack": -0.86}, {"atom": "Ga141", "bonds_angstrom": {"O161": 1.872, "O156": 1.907, "N123": 1.918, "N127": 1.922}, "bond_angles_degrees": [98.1, 104.2, 109.4, 113.2, 114.8, 116.3], "iao_charge": 1.03, "iao_charge_in_the_clean_stack": 0.97}, {"atom": "Ga142", "bonds_angstrom": {"O161": 1.894, "N129": 1.933, "N124": 1.944, "O157": 1.999}, "bond_angles_degrees": [87.1, 103.7, 108.5, 115.6, 117.1, 123.7], "iao_charge": 1.01, "iao_charge_in_the_clean_stack": 0.95}, {"atom": "Ga146", "bonds_angstrom": {"O161": 1.874, "O247": 1.901, "N132": 1.904, "N131": 1.906}, "bond_angles_degrees": [92.8, 101.1, 110.6, 113.3, 116.1, 119.8], "iao_charge": 1.0, "iao_charge_in_the_clean_stack": 0.94}, {"atom": "O161", "bonds_angstrom": {"Ga141": 1.872, "Ga146": 1.874, "Ga142": 1.894}, "bond_angles_degrees": [114.9, 121.1, 123.6], "iao_charge": -0.73, "iao_charge_in_the_clean_stack": -0.86}], "distances_across_the_defect_angstrom": {"N101–N128": 1.45, "N97–N128": 1.45, "N97–N101": 2.49, "N96–N128": 2.67, "N97–N96": 3.16, "N96–N101": 3.22}, "new_bonds_angstrom": {"N97–N128": 1.45, "N101–N128": 1.45, "Ga141–O161": 1.87, "Ga142–O161": 1.89, "Ga146–O247": 1.9, "O157–Al265": 1.95, "Al170–O244": 1.99, "Al174–O251": 2.11, "O266–Al271": 2.07}, "broken_bonds_angstrom": {"N128–Ga141": 3.72, "N128–Ga142": 3.34, "N128–Ga146": 3.04, "O161–Al212": 4.01, "O161–Al265": 3.09, "Al170–O247": 3.53, "Al184–O251": 2.74, "O240–Al271": 3.25}, "largest_move_of_a_host_atom_angstrom": {"within 5 Å": 2.53, "beyond": 0.85}, "hirshfeld_spins": {"N128": 0.61}, "hyperfine_couplings_MHz": [{"atom": "Ga114", "isotope": "Ga-69", "isotropic": 177.3, "principal_values": [166.6, 167.6, 197.9]}, {"atom": "Ga117", "isotope": "Ga-69", "isotropic": 176.2, "principal_values": [165.2, 166.3, 197.0]}, {"atom": "N128", "isotope": "N-14", "isotropic": 52.2, "principal_values": [11.4, 12.6, 132.8]}, {"atom": "N96", "isotope": "N-14", "isotropic": 11.4, "principal_values": [8.8, 8.8, 16.7]}], "localised_orbitals": [{"eV": -0.4, "spin": "down", "filling": 1.0, "share_on_the_near_atoms": 0.62, "largest_shares": {"N128": 0.19, "N101": 0.12, "N97": 0.11, "N96": 0.06}}, {"eV": -0.18, "spin": "up", "filling": 1.0, "share_on_the_near_atoms": 0.73, "largest_shares": {"N96": 0.32, "N128": 0.13, "N97": 0.08, "N101": 0.07}}, {"eV": 0.14, "spin": "down", "filling": 1.0, "share_on_the_near_atoms": 0.78, "largest_shares": {"N96": 0.54}}, {"eV": 0.55, "spin": "up", "filling": 1.0, "share_on_the_near_atoms": 0.84, "largest_shares": {"N128": 0.3, "N96": 0.25, "N101": 0.09, "N97": 0.08}}, {"eV": 3.4, "spin": "down", "filling": 0.0, "share_on_the_near_atoms": 0.43, "largest_shares": {"N128": 0.21, "N97": 0.03, "N101": 0.03}}, {"eV": 3.54, "spin": "down", "filling": 0.0, "share_on_the_near_atoms": 0.54, "largest_shares": {"N128": 0.3, "N97": 0.05, "N101": 0.05}}], "included_correction_for_periodic_images_eV": 0.52}], "passivated_in_HSE06": [{"charge": "+5", "net_spin_moment_mu_B": 0, "atoms": [{"atom": "H276", "bonds_angstrom": {"N96": 1.008}, "iao_charge": 0.27}, {"atom": "H277", "bonds_angstrom": {"N97": 1.008}, "iao_charge": 0.27}, {"atom": "N97", "bonds_angstrom": {"H277": 1.008, "Ga109": 1.936, "Ga114": 1.937, "Ga82": 1.983}, "bond_angles_degrees": [101.5, 104.6, 110.8, 112.7, 112.7, 113.6], "iao_charge": -0.81, "iao_charge_in_the_clean_stack": -0.86}, {"atom": "N96", "bonds_angstrom": {"H276": 1.008, "Ga112": 1.925, "Ga108": 1.938, "Ga81": 1.983}, "bond_angles_degrees": [100.1, 107.8, 110.0, 112.2, 112.2, 113.8], "iao_charge": -0.81, "iao_charge_in_the_clean_stack": -0.85}, {"atom": "N101", "bonds_angstrom": {"N128": 1.095, "Ga116": 2.326}, "bond_angles_degrees": [112.3], "iao_charge": 0.1, "iao_charge_in_the_clean_stack": -0.86}, {"atom": "N128", "bonds_angstrom": {"N101": 1.095}, "iao_charge": 0.11, "iao_charge_in_the_clean_stack": -0.86}, {"atom": "Ga86", "bonds_angstrom": {"N68": 1.887, "N72": 1.887, "N71": 1.89, "N41": 2.306}, "bond_angles_degrees": [92.3, 92.3, 92.7, 119.3, 120.0, 120.2], "iao_charge": 0.86, "iao_charge_in_the_clean_stack": 0.85}, {"atom": "Ga117", "bonds_angstrom": {"N105": 1.858, "N102": 1.863, "N132": 1.874}, "bond_angles_degrees": [117.5, 117.6, 121.2], "iao_charge": 0.87, "iao_charge_in_the_clean_stack": 0.85}], "distances_across_the_defect_angstrom": {"N101–N128": 1.1, "N96–N101": 2.69, "N97–N128": 2.88, "N97–N101": 3.14, "N96–N128": 3.31, "N97–N96": 3.4}, "new_bonds_angstrom": {"N41–Ga86": 2.31, "N96–H276": 1.01, "N97–H277": 1.01, "N101–N128": 1.1, "Ga141–O161": 1.92, "Ga142–O161": 1.95, "Ga146–O247": 1.86, "O157–Al265": 1.97, "Al170–O244": 1.99, "Al174–O251": 2.11, "O266–Al271": 2.06}, "broken_bonds_angstrom": {"Ga86–N101": 3.22, "N101–Ga117": 2.95, "N128–Ga141": 4.84, "N128–Ga142": 4.67, "N128–Ga146": 3.5, "O161–Al212": 4.23, "O161–Al265": 3.4, "Al170–O247": 3.63, "Al184–O251": 2.7, "O240–Al271": 3.28}, "largest_move_of_a_host_atom_angstrom": {"within 5 Å": 3.32, "beyond": 0.89}, "localised_orbitals": [{"eV": 0.9, "spin": "both", "filling": 0.0, "share_on_the_near_atoms": 0.79, "largest_shares": {"N101": 0.38, "N128": 0.34, "Ga117": 0.06}}, {"eV": 0.94, "spin": "both", "filling": 0.0, "share_on_the_near_atoms": 0.82, "largest_shares": {"N128": 0.41, "N101": 0.33}}], "included_correction_for_periodic_images_eV": 3.01}, {"charge": "+4", "net_spin_moment_mu_B": 1, "atoms": [{"atom": "H276", "bonds_angstrom": {"N96": 1.01}, "iao_charge": 0.28}, {"atom": "H277", "bonds_angstrom": {"N97": 1.01}, "iao_charge": 0.27}, {"atom": "N97", "bonds_angstrom": {"H277": 1.01, "Ga109": 1.934, "Ga114": 1.936, "Ga82": 1.974}, "bond_angles_degrees": [104.7, 104.8, 110.4, 110.6, 112.5, 113.2], "iao_charge": -0.81, "iao_charge_in_the_clean_stack": -0.86}, {"atom": "N96", "bonds_angstrom": {"H276": 1.01, "Ga112": 1.921, "Ga108": 1.927, "Ga81": 1.971}, "bond_angles_degrees": [103.4, 106.2, 107.4, 112.2, 112.7, 114.1], "iao_charge": -0.81, "iao_charge_in_the_clean_stack": -0.85}, {"atom": "N101", "bonds_angstrom": {"N128": 1.169, "Ga116": 2.258}, "bond_angles_degrees": [94.4], "iao_charge": -0.09, "iao_charge_in_the_clean_stack": -0.86}, {"atom": "N128", "bonds_angstrom": {"N101": 1.169, "Ga117": 2.056, "Ga86": 2.155}, "bond_angles_degrees": [112.5, 122.1, 125.3], "iao_charge": -0.12, "iao_charge_in_the_clean_stack": -0.86}, {"atom": "Ga86", "bonds_angstrom": {"N68": 1.891, "N72": 1.892, "N71": 1.896, "N128": 2.155}, "bond_angles_degrees": [91.8, 100.2, 103.6, 116.9, 118.3, 118.3], "iao_charge": 0.87, "iao_charge_in_the_clean_stack": 0.85}, {"atom": "Ga117", "bonds_angstrom": {"N102": 1.886, "N105": 1.886, "N132": 1.903, "N128": 2.056}, "bond_angles_degrees": [97.8, 100.9, 105.7, 114.4, 114.5, 119.6], "iao_charge": 0.86, "iao_charge_in_the_clean_stack": 0.85}], "distances_across_the_defect_angstrom": {"N101–N128": 1.17, "N96–N101": 2.78, "N97–N101": 3.12, "N97–N128": 3.17, "N97–N96": 3.39, "N96–N128": 3.53}, "new_bonds_angstrom": {"Ga86–N128": 2.16, "N96–H276": 1.01, "N97–H277": 1.01, "N101–N128": 1.17, "Ga117–N128": 2.06, "Ga141–O161": 1.9, "Ga142–O161": 1.93, "Ga146–O247": 1.89, "O157–Al265": 1.96, "Al170–O244": 1.99, "Al174–O251": 2.11, "O266–Al271": 2.07}, "broken_bonds_angstrom": {"Ga86–N101": 2.99, "N101–Ga117": 2.73, "N128–Ga141": 4.94, "N128–Ga142": 4.8, "N128–Ga146": 3.34, "O161–Al212": 4.19, "O161–Al265": 3.32, "Al170–O247": 3.64, "Al184–O251": 2.71, "O240–Al271": 3.27}, "largest_move_of_a_host_atom_angstrom": {"within 5 Å": 3.41, "beyond": 0.88}, "hirshfeld_spins": {"N101": 0.48, "N128": 0.24}, "hyperfine_couplings_MHz": [{"atom": "Ga117", "isotope": "Ga-69", "isotropic": 161.4, "principal_values": [133.6, 133.9, 216.7]}, {"atom": "Ga86", "isotope": "Ga-69", "isotropic": 43.6, "principal_values": [23.4, 24.3, 83.3]}, {"atom": "N101", "isotope": "N-14", "isotropic": 17.3, "principal_values": [-15.4, -12.6, 80.0]}, {"atom": "N128", "isotope": "N-14", "isotropic": -1.0, "principal_values": [-17.9, -13.6, 28.5]}], "localised_orbitals": [{"eV": -0.94, "spin": "up", "filling": 1.0, "share_on_the_near_atoms": 0.58, "largest_shares": {"N101": 0.28, "N128": 0.22}}, {"eV": 1.44, "spin": "up", "filling": 0.0, "share_on_the_near_atoms": 0.83, "largest_shares": {"N128": 0.41, "N101": 0.34}}, {"eV": 1.69, "spin": "down", "filling": 0.0, "share_on_the_near_atoms": 0.82, "largest_shares": {"N128": 0.4, "N101": 0.34}}, {"eV": 1.77, "spin": "down", "filling": 0.0, "share_on_the_near_atoms": 0.73, "largest_shares": {"N101": 0.42, "N128": 0.22}}], "included_correction_for_periodic_images_eV": 1.97}, {"charge": "+3", "net_spin_moment_mu_B": 2, "atoms": [{"atom": "H276", "bonds_angstrom": {"N96": 1.017}, "iao_charge": 0.29}, {"atom": "H277", "bonds_angstrom": {"N97": 1.014}, "iao_charge": 0.29}, {"atom": "N97", "bonds_angstrom": {"H277": 1.014, "Ga109": 1.93, "Ga114": 1.935, "Ga82": 1.967}, "bond_angles_degrees": [103.8, 108.0, 108.3, 111.0, 112.5, 112.7], "iao_charge": -0.81, "iao_charge_in_the_clean_stack": -0.86}, {"atom": "N96", "bonds_angstrom": {"H276": 1.017, "Ga108": 1.925, "Ga112": 1.925, "Ga81": 1.967}, "bond_angles_degrees": [100.3, 107.0, 110.2, 112.0, 112.8, 113.5], "iao_charge": -0.82, "iao_charge_in_the_clean_stack": -0.85}, {"atom": "N101", "bonds_angstrom": {"N128": 1.259, "Ga116": 1.953}, "bond_angles_degrees": [108.3], "iao_charge": -0.3, "iao_charge_in_the_clean_stack": -0.86}, {"atom": "N128", "bonds_angstrom": {"N101": 1.259, "Ga117": 1.944, "Ga86": 1.972}, "bond_angles_degrees": [111.4, 120.5, 125.8], "iao_charge": -0.34, "iao_charge_in_the_clean_stack": -0.86}, {"atom": "Ga86", "bonds_angstrom": {"N72": 1.911, "N68": 1.911, "N71": 1.924, "N128": 1.972}, "bond_angles_degrees": [93.9, 102.9, 110.1, 113.6, 115.9, 117.4], "iao_charge": 0.87, "iao_charge_in_the_clean_stack": 0.85}, {"atom": "Ga117", "bonds_angstrom": {"N102": 1.903, "N105": 1.907, "N132": 1.925, "N128": 1.944}, "bond_angles_degrees": [97.3, 105.5, 110.3, 111.5, 112.9, 118.0], "iao_charge": 0.87, "iao_charge_in_the_clean_stack": 0.85}], "distances_across_the_defect_angstrom": {"N101–N128": 1.26, "N96–N101": 2.79, "N97–N128": 3.05, "N97–N101": 3.25, "N97–N96": 3.38, "N96–N128": 3.53}, "new_bonds_angstrom": {"Ga86–N128": 1.97, "N96–H276": 1.02, "N97–H277": 1.01, "N101–N128": 1.26, "Ga117–N128": 1.94, "Ga141–O161": 1.89, "Ga142–O161": 1.92, "Ga146–O247": 1.91, "O157–Al265": 1.96, "Al170–O244": 1.98, "Al174–O251": 2.11, "O266–Al271": 2.07}, "broken_bonds_angstrom": {"Ga86–N101": 2.83, "N101–Ga117": 2.67, "N128–Ga141": 5.0, "N128–Ga142": 4.77, "N128–Ga146": 3.4, "O161–Al212": 4.17, "O161–Al265": 3.29, "Al170–O247": 3.63, "Al184–O251": 2.72, "O240–Al271": 3.25}, "largest_move_of_a_host_atom_angstrom": {"within 5 Å": 3.46, "beyond": 0.89}, "hirshfeld_spins": {"N101": 0.83, "N128": 0.65}, "hyperfine_couplings_MHz": [{"atom": "Ga116", "isotope": "Ga-69", "isotropic": 133.4, "principal_values": [118.3, 118.9, 163.0]}, {"atom": "Ga117", "isotope": "Ga-69", "isotropic": 113.2, "principal_values": [99.6, 101.0, 139.0]}, {"atom": "Ga86", "isotope": "Ga-69", "isotropic": 75.4, "principal_values": [62.8, 64.8, 98.7]}, {"atom": "N101", "isotope": "N-14", "isotropic": 19.7, "principal_values": [-6.5, 22.5, 43.0]}], "localised_orbitals": [{"eV": -0.47, "spin": "up", "filling": 1.0, "share_on_the_near_atoms": 0.7, "largest_shares": {"N101": 0.36, "N128": 0.24}}, {"eV": -0.12, "spin": "up", "filling": 1.0, "share_on_the_near_atoms": 0.8, "largest_shares": {"N128": 0.39, "N101": 0.31}}, {"eV": 2.51, "spin": "down", "filling": 0.0, "share_on_the_near_atoms": 0.74, "largest_shares": {"N101": 0.43, "N128": 0.18}}, {"eV": 2.98, "spin": "down", "filling": 0.0, "share_on_the_near_atoms": 0.76, "largest_shares": {"N128": 0.38, "N101": 0.26, "Ga116": 0.06}}], "included_correction_for_periodic_images_eV": 1.14}, {"charge": "+2", "net_spin_moment_mu_B": 1, "atoms": [{"atom": "H276", "bonds_angstrom": {"N96": 1.023}, "iao_charge": 0.29}, {"atom": "H277", "bonds_angstrom": {"N97": 1.015}, "iao_charge": 0.29}, {"atom": "N97", "bonds_angstrom": {"H277": 1.015, "Ga109": 1.931, "Ga114": 1.936, "Ga82": 1.962}, "bond_angles_degrees": [103.2, 107.0, 109.4, 111.3, 112.5, 112.8], "iao_charge": -0.81, "iao_charge_in_the_clean_stack": -0.86}, {"atom": "N96", "bonds_angstrom": {"H276": 1.023, "Ga112": 1.924, "Ga108": 1.928, "Ga81": 1.96}, "bond_angles_degrees": [97.8, 107.7, 111.8, 112.3, 113.0, 113.2], "iao_charge": -0.82, "iao_charge_in_the_clean_stack": -0.85}, {"atom": "N101", "bonds_angstrom": {"N128": 1.34, "Ga116": 1.902, "Ga146": 2.057}, "bond_angles_degrees": [94.9, 104.9, 122.6], "iao_charge": -0.52, "iao_charge_in_the_clean_stack": -0.86}, {"atom": "N128", "bonds_angstrom": {"N101": 1.34, "Ga117": 1.883, "Ga86": 1.915}, "bond_angles_degrees": [108.3, 123.9, 125.3], "iao_charge": -0.44, "iao_charge_in_the_clean_stack": -0.86}, {"atom": "Ga86", "bonds_angstrom": {"N128": 1.915, "N68": 1.936, "N72": 1.939, "N71": 1.947}, "bond_angles_degrees": [96.7, 107.3, 110.7, 113.0, 113.1, 115.3], "iao_charge": 0.85, "iao_charge_in_the_clean_stack": 0.85}, {"atom": "Ga117", "bonds_angstrom": {"N128": 1.883, "N102": 1.915, "N105": 1.929, "N132": 1.931}, "bond_angles_degrees": [100.8, 106.2, 108.5, 109.5, 112.6, 118.3], "iao_charge": 0.85, "iao_charge_in_the_clean_stack": 0.85}], "distances_across_the_defect_angstrom": {"N101–N128": 1.34, "N96–N101": 2.88, "N97–N128": 3.06, "N97–N101": 3.34, "N97–N96": 3.36, "N96–N128": 3.5}, "new_bonds_angstrom": {"Ga86–N128": 1.91, "N96–H276": 1.02, "N97–H277": 1.02, "N101–N128": 1.34, "N101–Ga146": 2.06, "Ga117–N128": 1.88, "Ga141–O161": 1.86, "Ga142–O161": 1.89, "Ga146–O247": 2.12, "O157–Al265": 1.96, "Al170–O244": 1.97, "Al174–O251": 2.11, "O266–Al271": 2.07}, "broken_bonds_angstrom": {"Ga86–N101": 2.9, "N101–Ga117": 2.63, "N128–Ga141": 4.95, "N128–Ga142": 4.7, "N128–Ga146": 3.0, "O161–Al212": 4.14, "O161–Al265": 3.19, "Al170–O247": 3.67, "Al184–O251": 2.73, "O240–Al271": 3.23}, "largest_move_of_a_host_atom_angstrom": {"within 5 Å": 3.39, "beyond": 0.89}, "hirshfeld_spins": {"N128": 0.42, "N101": 0.35}, "hyperfine_couplings_MHz": [{"atom": "Ga116", "isotope": "Ga-69", "isotropic": 222.9, "principal_values": [201.1, 202.4, 265.0]}, {"atom": "Ga86", "isotope": "Ga-69", "isotropic": -66.3, "principal_values": [-72.4, -67.0, -59.7]}, {"atom": "N128", "isotope": "N-14", "isotropic": 22.1, "principal_values": [-3.2, -2.3, 71.6]}, {"atom": "N101", "isotope": "N-14", "isotropic": 21.0, "principal_values": [-0.8, 0.6, 63.2]}], "localised_orbitals": [{"eV": 0.36, "spin": "up", "filling": 1.0, "share_on_the_near_atoms": 0.76, "largest_shares": {"N101": 0.36, "N128": 0.23}}, {"eV": 0.64, "spin": "up", "filling": 1.0, "share_on_the_near_atoms": 0.81, "largest_shares": {"N128": 0.35, "N101": 0.34, "N131": 0.05}}, {"eV": 0.64, "spin": "down", "filling": 1.0, "share_on_the_near_atoms": 0.77, "largest_shares": {"N101": 0.37, "N128": 0.22}}, {"eV": 3.4, "spin": "down", "filling": 0.0, "share_on_the_near_atoms": 0.78, "largest_shares": {"N128": 0.35, "N101": 0.27}}], "included_correction_for_periodic_images_eV": 0.52}, {"charge": "+1", "net_spin_moment_mu_B": 0, "atoms": [{"atom": "H276", "bonds_angstrom": {"N101": 1.016}, "iao_charge": 0.28}, {"atom": "H277", "bonds_angstrom": {"N128": 1.017}, "iao_charge": 0.28}, {"atom": "N97", "bonds_angstrom": {"Ga109": 1.935, "Ga114": 1.936, "Ga82": 1.948}, "bond_angles_degrees": [113.8, 115.7, 116.6], "iao_charge": -0.59, "iao_charge_in_the_clean_stack": -0.86}, {"atom": "N96", "bonds_angstrom": {"Ga112": 1.932, "Ga108": 1.939, "Ga81": 1.957}, "bond_angles_degrees": [114.7, 114.8, 116.7], "iao_charge": -0.59, "iao_charge_in_the_clean_stack": -0.85}, {"atom": "N101", "bonds_angstrom": {"H276": 1.016, "Ga116": 1.949, "Ga117": 1.957, "Ga86": 1.96}, "bond_angles_degrees": [104.4, 108.7, 108.8, 110.5, 111.8, 112.2], "iao_charge": -0.82, "iao_charge_in_the_clean_stack": -0.86}, {"atom": "N128", "bonds_angstrom": {"H277": 1.017, "Ga141": 1.937, "Ga146": 1.942, "Ga142": 1.975}, "bond_angles_degrees": [103.5, 105.1, 109.9, 111.4, 112.5, 113.6], "iao_charge": -0.82, "iao_charge_in_the_clean_stack": -0.86}], "distances_across_the_defect_angstrom": {"N97–N101": 3.43, "N96–N101": 3.45, "N101–N128": 3.49, "N96–N128": 3.51, "N97–N128": 3.51, "N97–N96": 3.55}, "new_bonds_angstrom": {"N101–H276": 1.02, "N128–H277": 1.02}, "largest_move_of_a_host_atom_angstrom": {"within 5 Å": 0.24, "beyond": 0.07}, "hirshfeld_spins": {"N96": 0.74, "N97": -0.74}, "localised_orbitals": [{"eV": 1.27, "spin": "down", "filling": 0.0, "share_on_the_near_atoms": 0.8, "largest_shares": {"N96": 0.66}}, {"eV": 1.32, "spin": "up", "filling": 0.0, "share_on_the_near_atoms": 0.82, "largest_shares": {"N97": 0.66}}], "included_correction_for_periodic_images_eV": 0.13}, {"charge": "0", "net_spin_moment_mu_B": 1, "atoms": [{"atom": "H276", "bonds_angstrom": {"N101": 1.022}, "iao_charge": 0.3}, {"atom": "H277", "bonds_angstrom": {"N128": 1.022}, "iao_charge": 0.29}, {"atom": "N97", "bonds_angstrom": {"Ga109": 1.926, "Ga114": 1.927, "Ga82": 1.936}, "bond_angles_degrees": [114.5, 115.6, 117.0], "iao_charge": -0.59, "iao_charge_in_the_clean_stack": -0.86}, {"atom": "N96", "bonds_angstrom": {"Ga112": 1.88, "Ga108": 1.883, "Ga81": 1.895}, "bond_angles_degrees": [109.2, 109.4, 110.8], "iao_charge": -0.93, "iao_charge_in_the_clean_stack": -0.85}, {"atom": "N101", "bonds_angstrom": {"H276": 1.022, "Ga116": 1.944, "Ga117": 1.947, "Ga86": 1.952}, "bond_angles_degrees": [102.3, 105.5, 110.6, 112.1, 112.2, 113.6], "iao_charge": -0.83, "iao_charge_in_the_clean_stack": -0.86}, {"atom": "N128", "bonds_angstrom": {"H277": 1.022, "Ga146": 1.931, "Ga141": 1.932, "Ga142": 1.961}, "bond_angles_degrees": [99.6, 108.1, 110.2, 111.7, 112.5, 113.8], "iao_charge": -0.83, "iao_charge_in_the_clean_stack": -0.86}], "distances_across_the_defect_angstrom": {"N96–N101": 3.25, "N96–N128": 3.3, "N97–N96": 3.37, "N97–N101": 3.44, "N101–N128": 3.48, "N97–N128": 3.52}, "new_bonds_angstrom": {"N101–H276": 1.02, "N128–H277": 1.02}, "largest_move_of_a_host_atom_angstrom": {"within 5 Å": 0.25, "beyond": 0.05}, "hirshfeld_spins": {"N97": 0.73}, "hyperfine_couplings_MHz": [{"atom": "N97", "isotope": "N-14", "isotropic": 33.8, "principal_values": [-4.2, -4.2, 110.0]}, {"atom": "Ga114", "isotope": "Ga-69", "isotropic": -103.5, "principal_values": [-105.9, -103.8, -100.8]}, {"atom": "Ga82", "isotope": "Ga-69", "isotropic": -98.0, "principal_values": [-103.1, -99.6, -91.4]}, {"atom": "N96", "isotope": "N-14", "isotropic": 7.2, "principal_values": [4.9, 4.9, 11.9]}], "localised_orbitals": [{"eV": 0.01, "spin": "up", "filling": 1.0, "share_on_the_near_atoms": 0.63, "largest_shares": {"N96": 0.45}}, {"eV": 0.06, "spin": "down", "filling": 1.0, "share_on_the_near_atoms": 0.7, "largest_shares": {"N96": 0.49}}, {"eV": 1.88, "spin": "down", "filling": 0.0, "share_on_the_near_atoms": 0.8, "largest_shares": {"N97": 0.65}}], "included_correction_for_periodic_images_eV": 0.0}, {"charge": "−1", "net_spin_moment_mu_B": 0, "atoms": [{"atom": "H276", "bonds_angstrom": {"N97": 1.024}, "iao_charge": 0.31}, {"atom": "H277", "bonds_angstrom": {"N128": 1.023}, "iao_charge": 0.3}, {"atom": "N97", "bonds_angstrom": {"H276": 1.024, "Ga114": 1.937, "Ga109": 1.938, "Ga82": 1.945}, "bond_angles_degrees": [100.7, 109.3, 110.2, 111.1, 111.9, 113.2], "iao_charge": -0.82, "iao_charge_in_the_clean_stack": -0.86}, {"atom": "N96", "bonds_angstrom": {"Ga108": 1.859, "Ga112": 1.863, "Ga81": 1.879}, "bond_angles_degrees": [110.1, 111.6, 112.4], "iao_charge": -0.93, "iao_charge_in_the_clean_stack": -0.85}, {"atom": "N101", "bonds_angstrom": {"Ga117": 1.861, "Ga116": 1.863, "Ga86": 1.871}, "bond_angles_degrees": [109.5, 112.1, 112.7], "iao_charge": -0.94, "iao_charge_in_the_clean_stack": -0.86}, {"atom": "N128", "bonds_angstrom": {"H277": 1.023, "Ga141": 1.923, "Ga146": 1.927, "Ga142": 1.955}, "bond_angles_degrees": [100.5, 104.3, 111.7, 111.7, 112.6, 115.1], "iao_charge": -0.83, "iao_charge_in_the_clean_stack": -0.86}], "distances_across_the_defect_angstrom": {"N97–N96": 3.28, "N97–N101": 3.28, "N96–N101": 3.32, "N96–N128": 3.33, "N97–N128": 3.41, "N101–N128": 3.42}, "new_bonds_angstrom": {"N97–H276": 1.02, "N128–H277": 1.02}, "largest_move_of_a_host_atom_angstrom": {"within 5 Å": 0.15, "beyond": 0.05}, "localised_orbitals": [{"eV": 0.48, "spin": "both", "filling": 1.0, "share_on_the_near_atoms": 0.62, "largest_shares": {"N96": 0.26, "N101": 0.2, "N95": 0.04}}, {"eV": 0.89, "spin": "both", "filling": 1.0, "share_on_the_near_atoms": 0.77, "largest_shares": {"N101": 0.35, "N96": 0.28}}], "included_correction_for_periodic_images_eV": 0.11, "near_atoms_angstrom": {"H277": [-0.29, -0.17, 0.89], "H276": [-0.87, 0.65, -0.69], "N101": [1.59, 0.55, -0.91], "N128": [-0.26, -0.06, 1.9], "N96": [-0.72, -1.83, -0.88], "N97": [-1.6, 1.33, -0.91], "Ga146": [1.55, 0.49, 2.27], "Ga116": [2.81, -0.72, -0.32], "Ga117": [1.96, 2.26, -0.26], "Ga112": [0.6, -2.99, -0.26], "Ga141": [-0.71, -1.84, 2.47], "Ga86": [1.51, 0.52, -2.78], "Ga142": [-1.58, 1.25, 2.53], "Ga114": [-1.1, 3.05, -0.18], "Ga108": [-2.4, -2.28, -0.22], "Ga81": [-0.68, -1.76, -2.76], "Ga109": [-3.31, 0.75, -0.22], "N68": [-0.25, 0.01, -3.48], "Ga82": [-1.55, 1.28, -2.85], "N127": [0.62, -3.03, 1.71], "N124": [-3.3, 0.76, 1.72], "N123": [-2.46, -2.3, 1.77]}}], "hydrogen's_vibrations_in_r²SCAN": {"charge": "−1", "stretches_with_only_that_bond's_atoms_moving_per_cm": [{"bond": "N128–H277", "length_angstrom": 1.026, "with_H": {"harmonic": 3342, "anharmonic_fundamental": 3170}, "with_D": {"harmonic": 2442, "anharmonic_fundamental": 2350}}], "harmonic_modes_of_its_H_with_all_other_atoms_held_per_cm": [863, 959, 992, 1115, 3210, 3248], "their_zero_point_energy_eV": {"H": 0.644, "D": 0.456}}, "higher_forms_with_the_passivant": {"charge +5": {"r²SCAN": [{"eV_higher": 2.76, "net_spin_moment_mu_B": 0, "new_bonds_angstrom": {"N8–Ga53": 2.03, "N68–H277": 1.02, "N96–N128": 1.58, "N97–N128": 1.54, "N101–N128": 1.57, "N128–H276": 1.06, "Ga141–O161": 1.93, "Ga142–O161": 1.98, "Ga146–O247": 1.86, "O157–Al265": 1.95, "Al170–O244": 2.0, "Al174–O251": 2.17, "O266–Al271": 2.08}, "broken_bonds_angstrom": {"N8–Al177": 3.06, "Ga53–N68": 2.68, "N128–Ga141": 3.56, "N128–Ga142": 3.71, "N128–Ga146": 3.46, "O161–Al212": 4.19, "O161–Al265": 3.38, "Al170–O247": 3.6, "Al184–O251": 2.69, "Al223–O233": 2.73, "O240–Al271": 3.36}}, {"eV_higher": 3.42, "net_spin_moment_mu_B": 0, "new_bonds_angstrom": {"N68–H276": 1.03, "N96–N128": 1.58, "N97–N128": 1.56, "N101–N128": 1.6, "N124–H277": 1.02, "Ga141–O161": 1.91, "Ga142–O158": 1.92, "Ga142–O161": 2.17, "Ga142–O162": 2.07, "Ga146–O247": 1.93, "O157–Al265": 1.91, "Al170–O244": 1.96, "Al174–O251": 2.15, "O266–Al271": 2.11}, "broken_bonds_angstrom": {"N124–Ga142": 3.24, "N128–Ga141": 3.45, "N128–Ga142": 4.51, "N128–Ga146": 3.45, "O154–Al235": 2.82, "O156–Al189": 2.42, "O161–Al212": 4.15, "O161–Al265": 3.18, "Al170–O247": 3.51, "Al184–O251": 2.71, "O240–Al271": 3.35}}, {"eV_higher": 3.76, "net_spin_moment_mu_B": 0, "new_bonds_angstrom": {"N97–N128": 1.16, "N127–H276": 1.02, "N131–H277": 1.01, "Ga141–O161": 1.88, "Ga142–O158": 2.06, "Ga142–O161": 1.97, "Ga146–O247": 1.92, "Ga149–O154": 2.05, "O157–Al265": 1.89, "Al170–O244": 1.95, "Al174–O251": 2.17, "O266–Al271": 2.08}, "broken_bonds_angstrom": {"Ga82–N97": 2.39, "Ga112–N127": 2.82, "N128–Ga141": 3.6, "N128–Ga142": 3.52, "N128–Ga146": 3.36, "N131–Ga149": 3.03, "O154–Al235": 3.1, "O156–Al189": 2.47, "O161–Al212": 4.17, "O161–Al265": 3.15, "Al170–O247": 3.52, "Al184–O251": 2.69, "Al223–O233": 2.36, "O240–Al271": 3.54}}]}, "charge +4": {"HSE06": [{"eV_higher": 0.15, "net_spin_moment_mu_B": 1, "new_bonds_angstrom": {"N96–H276": 1.01, "N97–N128": 1.17, "N101–H277": 1.01, "Ga109–N128": 2.26, "Ga141–O161": 1.9, "Ga142–O161": 1.92, "Ga146–O247": 1.88, "O157–Al265": 1.97, "Al170–O244": 1.99, "Al174–O251": 2.11, "O266–Al271": 2.07}, "broken_bonds_angstrom": {"N97–Ga109": 2.61, "N128–Ga141": 3.76, "N128–Ga142": 2.95, "N128–Ga146": 3.95, "O161–Al212": 4.15, "O161–Al265": 3.31, "Al170–O247": 3.6, "Al184–O251": 2.72, "O240–Al271": 3.27}}], "r²SCAN": [{"eV_higher": 0.16, "net_spin_moment_mu_B": 1, "new_bonds_angstrom": {"N96–H276": 1.01, "N97–N128": 1.18, "N101–H277": 1.01, "Ga109–N128": 2.18, "Ga141–O161": 1.91, "Ga142–O161": 1.93, "Ga146–O247": 1.88, "O157–Al265": 1.97, "Al170–O244": 1.98, "Al174–O251": 2.1, "O266–Al271": 2.06}, "broken_bonds_angstrom": {"N97–Ga109": 2.63, "N128–Ga141": 3.77, "N128–Ga142": 2.96, "N128–Ga146": 4.0, "O161–Al212": 4.17, "O161–Al265": 3.35, "Al170–O247": 3.61, "Al184–O251": 2.73, "O240–Al271": 3.27}}, {"eV_higher": 0.61, "net_spin_moment_mu_B": 1, "new_bonds_angstrom": {"N96–H276": 1.02, "N97–N128": 1.4, "N101–N128": 1.4, "N128–H277": 1.05, "Ga141–O161": 1.93, "Ga142–O161": 1.97, "Ga146–O247": 1.86, "O157–Al265": 1.97, "Al170–O244": 1.99, "Al174–O251": 2.11, "O266–Al271": 2.06}, "broken_bonds_angstrom": {"N128–Ga141": 3.85, "N128–Ga142": 3.52, "N128–Ga146": 3.27, "O161–Al212": 4.17, "O161–Al265": 3.36, "Al170–O247": 3.58, "Al184–O251": 2.73, "O240–Al271": 3.3}}, {"eV_higher": 1.95, "net_spin_moment_mu_B": 1, "new_bonds_angstrom": {"N8–Ga53": 1.97, "Ga53–H277": 1.95, "N68–H277": 1.01, "N97–N128": 1.44, "N101–N128": 1.45, "N128–H276": 1.02, "Ga141–O161": 1.92, "Ga142–O161": 1.95, "Ga146–O247": 1.87, "O157–Al265": 1.95, "Al170–O244": 2.0, "Al174–O251": 2.14, "O266–Al271": 2.07}, "broken_bonds_angstrom": {"N8–Al177": 2.93, "Ga53–N68": 2.92, "N128–Ga141": 3.77, "N128–Ga142": 3.6, "N128–Ga146": 3.35, "O161–Al212": 4.14, "O161–Al265": 3.32, "Al170–O247": 3.58, "Al184–O251": 2.71, "Al223–O233": 2.68, "O240–Al271": 3.35}}, {"eV_higher": 3.66, "net_spin_moment_mu_B": 1, "new_bonds_angstrom": {"N8–Ga53": 1.97, "Ga53–H276": 1.94, "N68–H276": 1.01, "N97–N128": 1.51, "N101–N128": 1.45, "N124–H277": 1.02, "Ga141–O161": 1.89, "Ga142–O158": 2.1, "Ga142–O161": 2.02, "Ga146–O247": 1.92, "O157–Al265": 1.89, "Al170–O244": 1.96, "Al174–O251": 2.19, "O266–Al271": 2.11}, "broken_bonds_angstrom": {"N8–Al177": 2.9, "Ga53–N68": 2.88, "Ga109–N124": 2.86, "N128–Ga141": 3.64, "N128–Ga142": 3.82, "N128–Ga146": 3.1, "O154–Al235": 2.89, "O156–Al189": 2.37, "O161–Al212": 4.07, "O161–Al265": 3.1, "Al170–O247": 3.51, "Al184–O251": 2.69, "Al223–O233": 2.74, "O240–Al271": 3.46}}, {"eV_higher": 4.02, "net_spin_moment_mu_B": 1, "new_bonds_angstrom": {"N97–N128": 1.49, "N101–N128": 1.46, "N124–H276": 1.02, "N131–H277": 1.02, "Ga141–O161": 1.9, "Ga142–O158": 2.02, "Ga142–O161": 2.0, "Ga146–O247": 1.93, "Ga149–O154": 2.07, "O157–Al265": 1.89, "Al170–O244": 1.94, "Al174–O251": 2.16, "O266–Al271": 2.07}, "broken_bonds_angstrom": {"Ga109–N124": 2.95, "N128–Ga141": 3.67, "N128–Ga142": 3.84, "N128–Ga146": 3.13, "N131–Ga149": 3.06, "O154–Al235": 3.11, "O156–Al189": 2.48, "O161–Al212": 4.11, "O161–Al265": 3.1, "Al170–O247": 3.49, "Al184–O251": 2.7, "O240–Al271": 3.5}}]}, "charge +3": {"r²SCAN": [{"eV_higher": 0.26, "net_spin_moment_mu_B": 0, "new_bonds_angstrom": {"Ga86–N128": 2.01, "N96–H276": 1.01, "N97–H277": 1.01, "N101–N128": 1.25, "N101–Ga146": 2.18, "Ga117–N128": 1.94, "Ga141–O161": 1.88, "Ga142–O161": 1.91, "Ga146–O247": 2.0, "O157–Al265": 1.96, "Al170–O244": 1.97, "Al174–O251": 2.1, "O266–Al271": 2.06}, "broken_bonds_angstrom": {"Ga86–N101": 2.94, "N101–Ga117": 2.63, "N128–Ga141": 4.93, "N128–Ga142": 4.72, "N128–Ga146": 3.07, "O161–Al212": 4.19, "O161–Al265": 3.28, "Al170–O247": 3.69, "Al184–O251": 2.73, "O240–Al271": 3.24}}]}, "charge +1": {"HSE06": [{"eV_higher": 0.04, "net_spin_moment_mu_B": 2, "new_bonds_angstrom": {"N97–H276": 1.02, "N128–H277": 1.02}}], "r²SCAN": [{"eV_higher": 0.04, "net_spin_moment_mu_B": 2, "new_bonds_angstrom": {"N97–H277": 1.02, "N128–H276": 1.02}}, {"eV_higher": 0.41, "net_spin_moment_mu_B": 0, "new_bonds_angstrom": {"N101–H276": 1.02, "N128–H277": 1.02}}, {"eV_higher": 0.44, "net_spin_moment_mu_B": 0, "new_bonds_angstrom": {"N96–H276": 1.02, "N128–H277": 1.02}}, {"eV_higher": 0.61, "net_spin_moment_mu_B": 0, "new_bonds_angstrom": {"N97–H276": 1.02, "N128–H277": 1.02}}, {"eV_higher": 0.67, "net_spin_moment_mu_B": 0, "new_bonds_angstrom": {"N96–H277": 1.02, "N101–H276": 1.02}}, {"eV_higher": 0.72, "net_spin_moment_mu_B": 0, "new_bonds_angstrom": {"N96–H277": 1.02, "N97–H276": 1.02}}, {"eV_higher": 2.24, "net_spin_moment_mu_B": 2, "new_bonds_angstrom": {"N68–H277": 1.04, "N96–H276": 1.02}, "broken_bonds_angstrom": {"Ga53–N68": 2.38}}, {"eV_higher": 2.31, "net_spin_moment_mu_B": 0, "new_bonds_angstrom": {"N101–H276": 1.03, "N124–H277": 1.02, "Ga142–O162": 2.11}, "broken_bonds_angstrom": {"N124–Ga142": 3.17}}]}, "charge 0": {"HSE06": [{"eV_higher": 0.04, "net_spin_moment_mu_B": 1, "new_bonds_angstrom": {"N97–H276": 1.02, "N128–H277": 1.02}}], "r²SCAN": [{"eV_higher": 0.06, "net_spin_moment_mu_B": 1, "new_bonds_angstrom": {"N97–H277": 1.02, "N128–H276": 1.02}}, {"eV_higher": 0.12, "net_spin_moment_mu_B": 1, "new_bonds_angstrom": {"N96–H276": 1.02, "N101–H277": 1.02}}, {"eV_higher": 2.07, "net_spin_moment_mu_B": 1, "new_bonds_angstrom": {"N101–H276": 1.03, "N124–H277": 1.02, "Ga142–O162": 2.27}, "broken_bonds_angstrom": {"N124–Ga142": 3.08}}, {"eV_higher": 2.76, "net_spin_moment_mu_B": 1, "new_bonds_angstrom": {"N68–H277": 1.03, "N97–H276": 1.03}}]}, "charge −1": {"r²SCAN": [{"eV_higher": 0.06, "net_spin_moment_mu_B": 0, "new_bonds_angstrom": {"N96–H276": 1.03, "N128–H277": 1.03}}, {"eV_higher": 0.1, "net_spin_moment_mu_B": 0, "new_bonds_angstrom": {"N96–H277": 1.03, "N97–H276": 1.02}}, {"eV_higher": 0.18, "net_spin_moment_mu_B": 0, "new_bonds_angstrom": {"N96–H276": 1.03, "N101–H277": 1.03}}, {"eV_higher": 2.67, "net_spin_moment_mu_B": 0, "new_bonds_angstrom": {"N68–H277": 1.06, "N128–H276": 1.03}}]}}, "run_times": ["r²SCAN relaxation in our DFT code, 87 runs (274 to 276 atoms): 106 to 1,384 s each on 16 vCPUs (AMD EPYC, AMD EPYC 9755, AMD EPYC 9R45, Intel Xeon, Intel Xeon 6975P-C, Intel Xeon Platinum 8259CL, Intel Xeon Platinum 8488C).", "search of the defect's forms with the learned potential PET-MAD, 6 runs (274 to 276 atoms): 172 to 590 s each on 16 vCPUs (AMD EPYC).", "r²SCAN single point with a search for lower states in our DFT code, 12 runs (274 to 276 atoms): 134 to 1,951 s each on 16 vCPUs (AMD EPYC, AMD EPYC 9755, Intel Xeon, Intel Xeon 6975P-C, Intel Xeon Platinum 8488C).", "r²SCAN rough single points on the proposed forms in our DFT code, 17 runs (274 to 276 atoms): 119 to 410 s each on 16 vCPUs (AMD EPYC, AMD EPYC 9755, Intel Xeon, Intel Xeon 6975P-C, Intel Xeon Platinum 8488C).", "relaxations with a learned potential, and not DFT, 29 runs (274 to 276 atoms): 8 to 21 s each on one shared H100.", "HSE06 relaxation in our DFT code, 9 runs (274 to 276 atoms): 321 to 1,401 s each on 16 vCPUs (AMD EPYC, Intel Xeon, Intel Xeon 6975P-C).", "HSE06 single point with a search for lower states in our DFT code (275 atoms): 43 s on one H200.", "HSE06 relaxation in our DFT code, 7 runs (274 to 276 atoms): 550 to 1,431 s each on 32 vCPUs (AMD EPYC, Intel Xeon).", "HSE06 single point with a search for lower states in our DFT code, 11 runs (274 to 276 atoms): 683 to 4,771 s each on 32 vCPUs (AMD EPYC, Intel Xeon).", "HSE06 relaxation in our DFT code, 11 runs (274 to 276 atoms): 16 to 47 s each on one H100.", "r²SCAN relaxation in our DFT code, 63 runs (275 to 276 atoms): 12 to 65 s each on one H100.", "r²SCAN single point with a search for lower states in our DFT code, 8 runs (276 atoms): 17 to 28 s each on one H100.", "HSE06 single point with a search for lower states in our DFT code, 7 runs (276 atoms): 39 to 101 s each on one H100.", "HISS single point with a search for lower states in our DFT code, 16 runs (274 to 276 atoms): 55 to 245 s each on one H100.", "TASK single point with a search for lower states in our DFT code, 15 runs (274 to 276 atoms): 13 to 34 s each on one H100.", "TASK single point with a search for lower states in our DFT code (275 atoms): 131 s on 16 vCPUs (AMD EPYC).", "r²SCAN displacements of hydrogen in our DFT code (276 atoms): 1,052 s on 16 vCPUs (Intel Xeon 6975P-C)."]}